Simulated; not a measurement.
{"formula": "Y4C7", "space_group": "P2_1/c", "property": "Bader charges", "method": {"name": "r²SCAN, with Bader's analysis of the density", "program": "our DFT code", "known_error": "In our tests on over 100 crystals, our DFT code's and VASP's mean charges of an element differed by 0.01 e in the median, and by about 0.3 e at most, in perchlorates, where our DFT code's match a calculation with all the electrons."}, "notes": ["Sites are numbered by element in the order of the structure's list, and are given only where an element's atoms differ by 0.05 e or more.", "A Bader charge is not an oxidation state: in a salt it's usually smaller, and in an alloy it also counts how the atoms share the space.", "Our own script averages the atoms' charges, and gives any maximum of the density on a bond between two like atoms of a non-metal or metalloid to those atoms.", "Electrons between the atoms, as in an electride, count as an atom's unless the density has a maximum there."], "caution": "The crystal's structure or ground state is in some doubt; see the notes after the results.", "structure": {"cell": {"a": 3.713, "b": 13.709, "c": 6.472, "beta": 104.62}, "sites": [["Y", "4e", 0.0544, 0.1632, 0.1604], ["Y", "4e", 0.3676, 0.0553, 0.7397], ["C", "2a", 0, 0, 0], ["C", "4e", 0.2665, 0.6048, 0.0495], ["C", "4e", 0.3803, 0.6964, 0.0472], ["C", "4e", 0.4676, 0.2162, 0.9239]], "relaxed_in": "r²SCAN", "starting_structure": "a calculated one from the Materials Project"}, "values": {"mean_charges_e": {"Y": 1.94, "C": -1.11}, "charges_of_unlike_sites_e": {"C1": -2.25, "C2": -0.84, "C3": -1.12, "C4": -0.78}, "mean_basin_volumes_Å3": {"Y": 14.0, "C": 14.7}}, "ground_state": {"method": "r²SCAN", "program": "our DFT code", "energy_above_hull_meV_per_atom": 0, "magnetic_order": "none"}, "notes_on_the_results": {"notes": ["The remaining notes are on the crystal's structure and ground state.", "The ground state's bands, in r²SCAN, touch or overlap only slightly, and that functional can close a real gap."]}, "run_times": {"this_property": ["Our DFT code, r²SCAN single point with Bader charges (22 atoms, 288 k-points): 17 s on 16 vCPUs (Intel Xeon)."]}}